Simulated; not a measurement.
{"formula": "ZnFe2O4", "space_group": "Fd-3m", "property": "relaxed structure and ground state", "method": {"name": "HSEsol", "program": "dft", "in_general": "The crystal is relaxed with density functional theory in a plane-wave PAW code, using HSEsol, a hybrid of PBEsol with a quarter of exact exchange at short range, with spin. DFT starts from a learned potential's guess (PET-MAD or PET-OMat) where that lies near the starting structure, and from the starting structure too where the guess goes far. A few collinear magnetic orders are tried wherever a moment survives, and the relaxation keeps the starting symmetry unless such an order lowers it. All this is at 0 K, for perfectly ordered crystals, without zero-point energy, spin–orbit coupling, a Hubbard U or long-range dispersion forces. Here r²SCAN relaxes each crystal first and searches its magnetic orders. HSEsol then relaxes it again on a coarser k-mesh, and its energy is corrected to the usual mesh by the change that r²SCAN shows between the two. In HSE06, where we tested it, that leaves an error of about 2 meV per atom in an insulator, and up to 20 in a metal. Where both functionals give a crystal no moments and a gap of over 0.15 eV, and r²SCAN shows that the coarser mesh displaces its structure, that is corrected in the same way.", "caveats": ["HSEsol keeps HSE06's screening length, which HSE06's authors chose partly by its agreement with 13 solids' measured band gaps, and this crystal may have been among them."]}, "values": {"volume_Å3_per_atom": 10.46, "density_g_per_cm3": 5.47, "formation_energy_eV_per_atom": -1.739, "band_gap_eV": 2.69, "least_direct_gap_eV": 2.71, "magnetic_order": "antiferromagnetic", "net_spin_moment_μB_per_formula_unit": 0.0, "largest_atomic_spin_moment_μB": 4.03}, "structure": {"origin_choice": 2, "cell": {"a": 8.366}, "sites": [["Zn", "8a", 0.125, 0.125, 0.125], ["Fe", "16d", 0.5, 0.5, 0.5], ["O", "32e", 0.2604, 0.2604, 0.2604]], "relaxed_in": "HSEsol", "starting_structure": "a measured one from the Crystallography Open Database", "before_relaxation": {"space_group": "Fd-3m", "origin_choice": 2, "cell": {"a": 8.441}, "sites": [["Zn", "8a", 0.125, 0.125, 0.125], ["Fe", "16d", 0.5, 0.5, 0.5], ["O", "32e", 0.2605, 0.2605, 0.2605]]}}, "measured": ["Measured at an unlisted temperature: a = 8.441 Å (Levy et al., Physics and Chemistry of Minerals, 2000; COD 9006893). The relaxed volume is 2.6% smaller. In the measured cell, the relaxed fractional coordinates put every atom within 0.01 Å of its measured place."], "notes_on_the_results": {"notes": ["Relaxed ZnFe₂O₄: space group Fd-3m, 14 atoms in the primitive cell, 10.46 Å³ per atom, 5.47 g/cm³", "Neighbours: Zn has 4 O at 1.96 Å [ZnO₄ tetrahedron]. Fe has 6 O at 2.01 Å [FeO₆ octahedron, angles 85 to 95°]. O has 1 Zn at 1.96 Å and 3 Fe at 2.01 Å. The shortest Fe–Fe distance is 2.96 Å, Zn–Fe 3.47 Å and Zn–Zn 3.62 Å.", "Formation energy: −1.739 eV per atom, from hcp Zn (space group P6_3/mmc), ferromagnetic bcc Fe (space group Im-3m) and O₂ molecules.", "Magnetism: antiferromagnetic, with no net moment. Spins are opposed in 1/3 of the Fe–Fe pairs at 2.96 Å. The spins form (100) layers 2.1 Å apart, two up and two down. The moments within atomic spheres, whose radii are about 0.4 of each atom's shortest bond and so grow with it, are Fe ±4.03; O ±0.29 and ±0.10 μB. The orders were searched in r²SCAN and in r²SCAN with a U, and the latter's best with opposed spins was then relaxed in HSEsol, as were parallel spins. In HSEsol it lies 2.3 meV per Fe below them. In r²SCAN itself, the best order with opposed spins lies 34 meV per Fe below parallel spins.", "r²SCAN had relaxed the crystal to 10.67 Å³ per atom.", "Band gap (HSEsol): 2.69 eV, indirect. The least direct gap is 2.71 eV. That is in the zone of the magnetic cell, which is twice as large as the crystal's primitive cell and folds its bands. On this structure r²SCAN's gap is 0.86 eV, and its least direct gap is 0.87 eV."]}, "run_times": {"this_calculation": ["r²SCAN single point, 14 runs: from 8 s (14 atoms, 5×5×5 k-mesh, spin-polarised, light settings) to 68 s (14 atoms, 8×8×8 k-mesh, spin-polarised) on 4 vCPUs (Intel Xeon), summing to 6.4 min.", "r²SCAN single point, 2 runs (28 atoms, 150 k-points, spin-polarised): 50 s to 2.5 min each on 16 vCPUs (Intel Xeon).", "r²SCAN relaxation, 3 runs (14 atoms): from 21 s (5×5×5 k-mesh, 6 steps) to 37 s (7×7×7 k-mesh, 3 steps) on 4 vCPUs (Intel Xeon), summing to 90 s.", "r²SCAN relaxation (28 atoms, 36 k-points, spin-polarised, 7 steps): 1.7 min on 16 vCPUs (Intel Xeon).", "r²SCAN+U single point, 11 runs: from 7 s (14 atoms, 4×4×4 k-mesh, light settings) to 3.8 min (28 atoms, 216 k-points, spin-polarised) on 4 vCPUs (Intel Xeon), summing to 7.5 min.", "HSEsol single point, 4 runs (spin-polarised): from 48 s (14 atoms, 4×4×4 k-mesh) to 12 min (28 atoms, 32 k-points) on 16 vCPUs, summing to 19 min.", "PBEsol+U single point, 2 runs (spin-polarised): 7 s (14 atoms, 16 k-points) and 15 s (28 atoms, 8 k-points) on 4 vCPUs (Intel Xeon).", "HSEsol single point, 2 runs (28 atoms, 32 k-points, spin-polarised): 7.2 to 9.2 min each on 16 vCPUs (Intel Xeon).", "PBEsol+U single point (28 atoms, 8 k-points, spin-polarised): 18 s on 4 vCPUs (Intel Xeon).", "HSEsol relaxation, 2 runs (spin-polarised, 4 steps): 3.0 min (14 atoms, 4×4×4 k-mesh) and 29 min (28 atoms, 32 k-points) on 16 vCPUs.", "HSEsol relaxation (28 atoms, 32 k-points, spin-polarised, 4 steps): 25 min on 16 vCPUs (Intel Xeon).", "r²SCAN single point, 2 runs (28 atoms, spin-polarised): 75 s (32 k-points) and 4.8 min (150 k-points) on 4 vCPUs (Intel Xeon).", "r²SCAN single point with band energies, 2 runs (28 atoms, 150 k-points, spin-polarised): 4.8 min (bands at 6 k-points) and 9.5 min (bands at 67 k-points) on 4 vCPUs (Intel Xeon).", "HSEsol single point with band energies (28 atoms, 32 k-points, bands at 2 k-points, spin-polarised): 6.5 min on 16 vCPUs (Intel Xeon).", "Together these used 30 vCPU-hours."]}}